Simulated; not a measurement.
{"reaction": "[Ni(C₂O₄)(H₂O)₄] + C₂O₄²⁻ ⇌ [Ni(C₂O₄)₂(H₂O)₂]²⁻ + 2 H₂O", "what": "Binding of C₂O₄²⁻, to give Ni(II) with 2 × oxalate, at a net charge of −2", "ligand": {"name": "oxalate", "as_a_neutral_molecule": "C₂H₂O₄", "SMILES_without_its_movable_protons,_and_with_its_donors_numbered": "[O-:1]C(=[O:2])C([O-:3])=[O:4]"}, "about": "An equilibrium in water at 25 °C and infinite dilution, of the sort that decides what wet etches, cleans and polishes dissolve and keep in solution. A complex here has one central atom, and is given in its lowest form found, with whatever number of bound waters that has. Ions and ligands are crossed to fill series, so many of these species would really precipitate, polymerise or react further, or form too slowly to be seen, and none of that is considered.", "series": ["Binding of C₂O₄²⁻, to give M(II) with 2 × oxalate, at a net charge of −2", "Binding of L, with a charge of −2, to give Ni(II) with 2 × L, at a net charge of −2", "Binding of C₂O₄²⁻, to give Ni(II) with n × oxalate, at a net charge of +2 − 2n"], "method": {"solvent": "There are two models of the water, both inside a continuum. The fuller one gives each solute 12 explicit outer waters, beyond any that are bound to its centre. The other has no outer waters. The continuum has no hydrogen bonds, and hydrates small or highly charged ions too weakly, so without outer waters a reaction that neutralises charge is often too favourable by many powers of ten.", "structures": "The learned potential OrbMol-v2, with a cheap continuum and corrections from DFT, searched the number of bound waters, the donors, the protons' places, the shape and the conformation. The lowest forms were then relaxed in B3LYP-D4 by PySCF, in C-PCM water with SMD's radii, with def2-SVP on H to F, def2-TZVP on heavier atoms (less the main groups' f functions), and diffuse functions on N, chalcogens and halogens. They were ranked by their free energy in ωB97M-V, the main method, less 8 kJ/mol for each bound water, which is our estimate of its gain from outer waters. The lowest was given outer waters, as were any close second and any likely form with one or two more bound waters, which may last only among outer ones. The lowest of those was then taken, by that method and the potential's vibrations, or by DFT's own where those were in doubt. It's used in every method. The model with no outer waters uses the form from which that cluster was begun, which needn't be its own lowest. Except under its clusters, a species is described below as it is with no outer waters.", "outer_waters": "The learned potential searched about 250 arrangements of the outer waters on that form, and B3LYP-D4 relaxed the whole of the likeliest cluster in which the solute keeps its protons and ligands. Its vibrations are from one-sided differences of DFT's forces, less the potential's estimate of their anharmonic error. A solute X has the chemical potential of X(H₂O)₁₂, less that of (H₂O)₁₂ at a twelfth of the liquid's concentration. One minimum so stands for the liquid's many arrangements. Bound waters may come off as it relaxes, which leaves more than 12 outer ones, and those further ones are subtracted at water's own chemical potential. The solute's conformation isn't searched again among the waters, so it may keep an inner hydrogen bond that they would really open. A free ligand, or an ion with only water's ligands, usually has the mean of two or three independent searches. Any CCSD(T) value with outer waters is ωB97M-V's, plus what CCSD(T) changes in the reaction without them, in which each proton is for this counted as H₃O⁺ less H₂O. There is none if a species has another form among the waters.", "free_energies": "All methods share the terms for nuclear motion: a rigid rotor with B3LYP-D4's unscaled harmonic vibrations, from differences of its forces, with Grimme's free-rotor entropy for modes under about 100 cm⁻¹. Small imaginary wavenumbers, which waters' nearly free turns often give, count as real. The terms include the spin's multiplicity and the symmetry number, which for a complex and its clusters is that of its donors on the nearest ideal polyhedron, halved if it's chiral and its ligand isn't. A linear complex has the whole molecule's, if that is larger. Other forms, conformers and orbital degeneracy aren't counted. Solutes are at 1 mol/L, and water is the pure liquid.", "stand_ins": "So it searched again, with a closed-shell element standing in for the centre, for the forms and outer waters of [Ni(C₂O₄)₂(H₂O)₂]²⁻. DFT relaxed both results with the real element, and the second was taken if it was clearly lower or a new form.", "energies": "Final energies are single points by PySCF, in the def2-TZVPD basis with density fitting, in SMD's continuum of water at 25 °C, with SMD18's radii for Br and I and at least 2 Å for each metal. Elements past Kr have def2's scalar-relativistic core potentials, and there is no other relativity, no spin–orbit coupling and no counterpoise correction. The second continuum is C-PCM, with 1.2 times the van der Waals radii (1.32 Å for H, and at least 2.4 Å for metals) and no surface tensions. The values in a vacuum are on the same structures. There most ions with two or more negative charges don't bind their last electrons, which only the basis holds in. Open shells are unrestricted. Several fillings of the centre's open shell were tried where its levels lie close. ", "water": "With outer waters, a water molecule's chemical potential is the step from (H₂O)₁₂ to (H₂O)₁₃, by the means of about 16 searches of each. Without them, it's that of one molecule in the continuum, at 55.34 mol/L.", "properties": "Charges, spins and Wiberg's bond orders are of ωB97M-V's orbitals in SMD, in intrinsic atomic orbitals that are built on the free atoms' Hartree–Fock orbitals. The frontier levels are that calculation's too, where the lowest empty one is often a diffuse state, and the dipole is about the centre of mass.", "tests": "Of 464 species that were searched again with twice the starts, 13 came out over 14 kJ/mol lower with outer waters, which is 2.5 powers of ten in a constant, and 13 as much higher. The largest fall was 25 kJ/mol. Of 925 searches of outer waters on ions that had several, 1 ended over 25 kJ/mol above their middle one, or the lower of two. Such a stray is left out, but wouldn't be noticed in a complex with a ligand, which nearly always has only one. In 189 reactions with no outer waters, ωB97M-V/def2-QZVPPD was 2.9 kJ/mol from the main method on average (4.2% of their free energies' mean size). In 189 reactions with no outer waters, ωB97M-V by Psi4 was 0.9 kJ/mol from the main method on average (1.3% of their free energies' mean size).", "runs": "The runs below include those on rival forms, whose warnings needn't apply to the forms that are used."}, "results": [{"model": "with 12 outer waters", "equation": "[Ni(C₂O₄)(H₂O)₄] + C₂O₄²⁻ ⇌ [Ni(C₂O₄)₂(H₂O)₂]²⁻ + 2 H₂O", "known_error": "Against 553 binding constants that were measured, or follow from measured constants, ωB97M-V's values with 12 outer waters were 2.5 powers of ten off on average (50% of their mean size), with a mean error of +1.8. The other methods' average misses were: PBE0-D3(BJ) 3.3, r²SCAN-D4 2.9, CCSD(T) 2.5 (on 131). Between like-charged cases that differ only in the ion or the ligand, the 2741 changes were off by 67% of their measured mean size, and 92% of the 1754 of a power of ten or more had the right sign. Within one oxidation state, the 2708 changes were off by 67% of their measured mean size, and 92% of the 1736 of a power of ten or more had the right sign. The check of ωB97M-V, whose marks were 2 powers of ten, 50% and 85%, was missed. For the 172 with a ligand that we class, like this one, as binding by two donors, the mean error was +2.3, with a standard deviation of 1.8. For the 9 with this case's charges, the mean error was +1.2, with a standard deviation of 2.5. For the 43 with this ion, the mean error was +3.4, with a standard deviation of 2.5. For the 9 with this ligand, the mean error was +1.9, with a standard deviation of 1.5.", "scatter": "Independent searches of one solute's outer waters scatter by about 6 kJ/mol, which here is a standard deviation of about 1.5 in the value.", "log₁₀ K of binding": {"ωB97M-V": 4.0, "PBE0-D3(BJ)": 4.9, "r²SCAN-D4": 3.8}, "agreement": "The 3 methods agree in sign, and span 1.1, or 28% of ωB97M-V's value. They share the structures and the model of the water, whose errors aren't in that spread."}, {"model": "with no outer waters", "equation": "[Ni(C₂O₄)(H₂O)₄] + C₂O₄²⁻ ⇌ [Ni(C₂O₄)₂(H₂O)₂]²⁻ + 2 H₂O", "known_error": "Against 553 binding constants that were measured, or follow from measured constants, ωB97M-V's values with no outer waters were 9.3 powers of ten off on average (185% of their mean size), with a mean error of +9.3. The other methods' average misses were: PBE0-D3(BJ) 10.0, r²SCAN-D4 10.1, LC-ωPBE-D3(BJ) 10.4, CCSD(T) 9.1 (on 188). Between like-charged cases that differ only in the ion or the ligand, the 2741 changes were off by 121% of their measured mean size, and 93% of the 1754 of a power of ten or more had the right sign. Within one oxidation state, the 2708 changes were off by 120% of their measured mean size, and 93% of the 1736 of a power of ten or more had the right sign. The check of ωB97M-V, whose marks were 2 powers of ten, 50% and 85%, was missed. For the 172 with a ligand that we class, like this one, as binding by two donors, the mean error was +9.8, with a standard deviation of 4.6. For the 9 with this case's charges, the mean error was +9.2, with a standard deviation of 4.6. For the 43 with this ion, the mean error was +9.3, with a standard deviation of 5.4. For the 9 with this ligand, the mean error was +8.8, with a standard deviation of 1.9.", "log₁₀ K of binding": {"ωB97M-V": 10.7, "PBE0-D3(BJ)": 10.1, "r²SCAN-D4": 10.8, "LC-ωPBE-D3(BJ)": 10.8}, "agreement": "The 4 methods agree in sign, and span 0.7, or 7% of ωB97M-V's value. They share the structures and the model of the water, whose errors aren't in that spread.", "in_another_continuum": {"ωB97M-V in C-PCM": 14.3}}], "free_energy's_parts_kJ_per_mol": {"ωB97M-V energy in a vacuum": -316.3, "ωB97M-V SMD solvation": 267.6, "B3LYP-D4 nuclear motion, with spin and symmetry": -12.7, "total with no outer waters": -61.3, "ωB97M-V change to the model with outer waters": 38.3, "total with 12 outer waters": -23.1}, "species": [{"species": "[Ni(C₂O₄)(H₂O)₄]", "spin": "triplet", "spins_tried": ["triplet"], "ωB97M-V_⟨S²⟩": 2.003, "coordination_number": 6, "shape": "octahedral", "opposite_each_other": ["H₂O and H₂O", "H₂O and carboxyl O of C₂O₄", "H₂O and carboxyl O of C₂O₄"], "bonds_to_the_centre": [{"donor": "carboxyl O of C₂O₄", "B3LYP-D4_lengths_Å": [2.03, 2.032], "ωB97M-V_bond_orders": [0.2, 0.2]}, {"donor": "H₂O", "B3LYP-D4_lengths_Å": [2.102, 2.104, 2.115, 2.115], "ωB97M-V_bond_orders": [0.15, 0.15, 0.15, 0.15]}], "ωB97M-V_charges_e": {"Ni": 1.39, "C₂O₄": -1.74, "H₂O, on average": 0.09}, "ωB97M-V_spin_on_the_centre": 1.77, "most_positive_proton": {"on": "O", "ωB97M-V_charge_e": 0.434, "B3LYP-D4_bond_length_Å": 0.971}, "ωB97M-V_levels_eV": {"highest filled": -9.578, "lowest empty": 0.57}, "ωB97M-V_dipole_D": 22.74, "ωB97M-V_SMD_solvation_energy_kJ_per_mol": -300.3, "B3LYP-D4_zero_point_energy_kJ_per_mol": 327.1, "symmetry_number": 2, "searched": {"relaxations by the learned potential": 660, "constitutions ranked by DFT": 77, "forms that DFT began to relax": 9}, "other_forms": [{"form": "[Ni(C₂O₄)(H₂O)₃]", "spin": "triplet", "shape": "square pyramidal", "donors": {"carboxyl O of C₂O₄": 2, "H₂O": 3}, "free_energy_above_it_with_no_outer_waters_kJ_per_mol": {"ωB97M-V": 25.4, "PBE0-D3(BJ)": 19.7, "r²SCAN-D4": 27.9, "LC-ωPBE-D3(BJ)": 19.1}}], "its_clusters_with_outer_waters": [{"hydrogen_bonds_given_to_the_outer_waters": 7, "hydrogen_bonds_taken_from_them": 8, "ωB97M-V_charge_on_them_e": 0.11, "B3LYP-D4_bonds_to_the_centre_Å": {"carboxyl O of C₂O₄": [2.037, 2.06], "H₂O": [2.102, 2.103, 2.105, 2.122]}, "ωB97M-V_chemical_potential_less_that_with_no_outer_waters_kJ_per_mol": -27.1}]}, {"species": "C₂O₄²⁻", "spin": "singlet", "ωB97M-V_most_negative_donor's_charge_e": -0.78, "ωB97M-V_levels_eV": {"highest filled": -8.676, "lowest empty": 1.176}, "ωB97M-V_dipole_D": 0.0, "ωB97M-V_SMD_solvation_energy_kJ_per_mol": -932.7, "B3LYP-D4_zero_point_energy_kJ_per_mol": 61.3, "symmetry_number": 4, "searched": {"relaxations by the learned potential": 176, "constitutions ranked by DFT": 1, "forms that DFT began to relax": 2}, "its_clusters_with_outer_waters": [{"hydrogen_bonds_given_to_the_outer_waters": 0, "hydrogen_bonds_taken_from_them": 8, "ωB97M-V_charge_on_them_e": -0.58, "ωB97M-V_chemical_potential_less_that_with_no_outer_waters_kJ_per_mol": -24.8}, {"hydrogen_bonds_given_to_the_outer_waters": 0, "hydrogen_bonds_taken_from_them": 8, "ωB97M-V_charge_on_them_e": -0.53, "ωB97M-V_chemical_potential_less_that_with_no_outer_waters_kJ_per_mol": -19.6}, {"hydrogen_bonds_given_to_the_outer_waters": 0, "hydrogen_bonds_taken_from_them": 8, "ωB97M-V_charge_on_them_e": -0.59, "ωB97M-V_chemical_potential_less_that_with_no_outer_waters_kJ_per_mol": -25.5}]}, {"species": "[Ni(C₂O₄)₂(H₂O)₂]²⁻", "spin": "triplet", "spins_tried": ["triplet", "singlet"], "ωB97M-V_⟨S²⟩": 2.003, "coordination_number": 6, "shape": "octahedral", "opposite_each_other": ["H₂O and carboxyl O of C₂O₄", "H₂O and carboxyl O of C₂O₄", "carboxyl O of C₂O₄ and carboxyl O of C₂O₄"], "bonds_to_the_centre": [{"donor": "carboxyl O of C₂O₄", "B3LYP-D4_lengths_Å": [2.04, 2.041, 2.059, 2.059], "ωB97M-V_bond_orders": [0.18, 0.18, 0.18, 0.18]}, {"donor": "H₂O", "B3LYP-D4_lengths_Å": [2.142, 2.143], "ωB97M-V_bond_orders": [0.14, 0.14]}], "ωB97M-V_charges_e": {"Ni": 1.37, "C₂O₄, on average": -1.76, "H₂O, on average": 0.08}, "ωB97M-V_spin_on_the_centre": 1.76, "most_positive_proton": {"on": "O", "ωB97M-V_charge_e": 0.429, "B3LYP-D4_bond_length_Å": 0.971}, "ωB97M-V_levels_eV": {"highest filled": -9.165, "lowest empty": 0.785}, "ωB97M-V_dipole_D": 20.96, "ωB97M-V_SMD_solvation_energy_kJ_per_mol": -903.8, "B3LYP-D4_zero_point_energy_kJ_per_mol": 264.6, "symmetry_number": 1.0, "searched": {"relaxations by the learned potential": 3696, "constitutions ranked by DFT": 294, "forms that DFT began to relax": 58}, "other_forms": [{"form": "[Ni(C₂O₄)₂(H₂O)]²⁻", "spin": "triplet", "shape": "square pyramidal", "donors": {"carboxyl O of C₂O₄": 4, "H₂O": 1}, "free_energy_above_it_with_no_outer_waters_kJ_per_mol": {"ωB97M-V": 20.0, "PBE0-D3(BJ)": 11.8, "r²SCAN-D4": 19.8, "LC-ωPBE-D3(BJ)": 11.2}}, {"form": "[Ni(C₂O₄)₂]²⁻", "spin": "singlet", "shape": "square planar", "donors": {"carboxyl O of C₂O₄": 4}, "free_energy_above_it_with_no_outer_waters_kJ_per_mol": {"ωB97M-V": 68.5, "PBE0-D3(BJ)": 58.9, "r²SCAN-D4": 48.3, "LC-ωPBE-D3(BJ)": 39.3}}], "B3LYP-D4_harmonic_wavenumbers_cm⁻¹": "50i 2 36 44 51 65 90 114 138 150 163 176 187 212 228 254 295 304 311 349 351 420 455 492 492 505 511 542 549 580 583 773 776 859 860 895 897 1336 1338 1440 1448 1577 1579 1642 1650 1650 1658 3750 3753 3826 3828", "B3LYP-D4_atoms_Å": "Ni 0.000 0.000 0.000; O 1.413 -0.818 1.224; C 1.212 -0.611 2.466; O 1.938 -1.009 3.390; C -0.076 0.225 2.813; O -0.773 0.595 1.813; O -0.331 0.468 4.003; O -1.493 0.770 -1.158; C -2.439 -0.049 -1.406; O -3.447 0.198 -2.084; C -2.271 -1.484 -0.781; O -1.214 -1.660 -0.093; O -3.151 -2.334 -0.989; O 1.110 1.831 -0.100; O 1.033 -0.677 -1.750; H 0.676 2.476 -0.682; H 1.202 0.035 -2.387; H 1.911 -1.033 -1.535; H 1.995 1.709 -0.480", "its_clusters_with_outer_waters": [{"hydrogen_bonds_given_to_the_outer_waters": 3, "hydrogen_bonds_taken_from_them": 9, "ωB97M-V_charge_on_them_e": -0.38, "B3LYP-D4_bonds_to_the_centre_Å": {"carboxyl O of C₂O₄": [2.055, 2.056, 2.076, 2.081], "H₂O": [2.089, 2.105]}, "ωB97M-V_chemical_potential_less_that_with_no_outer_waters_kJ_per_mol": -30.2}], "the_first_cluster's_B3LYP-D4_atoms_Å": "Ni 0.000 0.000 0.000; O 1.585 -0.968 0.880; C 1.603 -0.936 2.154; O 2.484 -1.423 2.879; C 0.390 -0.196 2.809; O -0.425 0.340 2.008; O 0.305 -0.172 4.056; O -1.748 0.849 -0.672; C -2.678 0.017 -0.925; O -3.743 0.272 -1.508; C -2.410 -1.452 -0.445; O -1.240 -1.665 0.018; O -3.308 -2.299 -0.537; O 1.080 1.804 -0.080; O 0.493 -0.434 -1.982; H 0.632 2.455 -0.643; H 0.690 0.367 -2.529; H 1.211 -1.088 -2.154; H 1.983 1.686 -0.487; O -5.962 -2.147 -1.275; H -5.005 -2.104 -1.043; H -6.158 -1.270 -1.637; O 1.651 -1.479 6.065; H 1.244 -1.043 5.280; H 2.444 -1.911 5.715; O 3.551 1.455 -1.118; H 3.522 1.496 -2.087; H 3.796 0.520 -0.910; O -3.927 2.386 -3.283; H -3.977 1.967 -4.155; H -3.889 1.635 -2.643; O -1.900 1.051 5.166; H -1.111 0.614 4.763; H -1.811 0.887 6.116; O 2.398 -2.379 -2.345; H 2.797 -2.532 -3.214; H 3.121 -2.056 -1.753; O -1.368 3.007 -2.310; H -1.505 2.292 -1.645; H -2.202 2.962 -2.828; O -0.854 -3.215 2.328; H 0.075 -3.487 2.283; H -0.991 -2.690 1.511; O 4.949 -2.223 1.906; H 5.597 -1.703 2.404; H 4.071 -1.955 2.275; O 3.893 -1.178 -0.449; H 4.513 -1.540 0.222; H 3.037 -1.134 0.055; O 0.786 1.824 -3.483; H 1.563 2.346 -3.234; H 0.012 2.324 -3.115; O 0.342 -3.813 -1.011; H -0.216 -3.092 -0.658; H 1.062 -3.356 -1.491"}], "run_times": ["a search by a learned potential (OrbMol-v2, with a cheap continuum), with single points by B3LYP-D4 in C-PCM water in PySCF, 3 runs (22 to 25 atoms): 260 to 1,306 s each on 16 vCPUs (AMD EPYC, Intel Xeon).", "relaxation of the likeliest forms by B3LYP-D4 in C-PCM water, in PySCF, 7 runs (19 to 25 atoms): 741 to 1,784 s each on 16 vCPUs (AMD EPYC, Intel Xeon).", "a search by a learned potential (OrbMol-v2, with a cheap continuum), with single points and forces by B3LYP-D4 in C-PCM water in PySCF, 6 runs (22 to 25 atoms): 633 to 1,788 s each on 16 vCPUs (AMD EPYC, Intel Xeon).", "a search by a learned potential (OrbMol-v2, with a cheap continuum), with single points by B3LYP-D4 in C-PCM water in PySCF, 2 runs (3 to 6 atoms): 18 to 52 s each on 8 vCPUs (AMD EPYC).", "relaxation of the likeliest forms by B3LYP-D4 in C-PCM water, in PySCF, 2 runs (3 to 6 atoms): 17 to 27 s each on 4 vCPUs (AMD EPYC).", "vibrations by B3LYP-D4 in C-PCM water, in PySCF, 2 runs (3 to 6 atoms): 5 to 36 s each on 4 vCPUs (AMD EPYC).", "def2-TZVPD single points in PySCF, in four functionals in SMD water, and in ωB97M-V also in C-PCM and a vacuum, 13 runs (3 to 22 atoms): 11 to 1,648 s each on 4 vCPUs (AMD EPYC, Intel Xeon).", "vibrations by B3LYP-D4 in C-PCM water, in PySCF, 5 runs (13 to 19 atoms): 208 to 1,172 s each on 16 vCPUs (AMD EPYC, Intel Xeon).", "a search of outer waters by a learned potential (OrbMol-v2, with a cheap continuum), 5 runs (42 to 55 atoms): 415 to 1,060 s each on 32 vCPUs (AMD EPYC, Intel Xeon).", "relaxation with outer waters by B3LYP-D4 in C-PCM water, in PySCF, 3 runs (55 atoms): 1,375 to 1,736 s each on 32 vCPUs (AMD EPYC).", "vibrations with outer waters by B3LYP-D4 in C-PCM water, in PySCF, 11 runs (42 to 55 atoms): 1,340 to 2,574 s each on 32 vCPUs (AMD EPYC, Intel Xeon).", "def2-TZVPD single points in PySCF, in three functionals in SMD water, 2 runs (55 atoms): 1,312 to 1,475 s each on 32 vCPUs (AMD EPYC, Intel Xeon).", "relaxation with outer waters by B3LYP-D4 in C-PCM water, in PySCF, 3 runs (42 atoms): 591 to 2,362 s each on 16 vCPUs (AMD EPYC, Intel Xeon).", "def2-TZVPD single points in PySCF, in three functionals in SMD water, 3 runs (42 atoms): 539 to 714 s each on 16 vCPUs (AMD EPYC).", "a search by a learned potential (OrbMol-v2, with a cheap continuum and a closed-shell stand-in for the centre), with single points by B3LYP-D4 in C-PCM water in PySCF, 2 runs (25 atoms): 641 to 816 s each on 16 vCPUs (AMD EPYC, Intel Xeon).", "a search by a learned potential (OrbMol-v2, with a cheap continuum and a closed-shell stand-in for the centre), with single points and forces by B3LYP-D4 in C-PCM water in PySCF, 4 runs (22 to 25 atoms): 1,061 to 1,810 s each on 16 vCPUs (AMD EPYC, Intel Xeon).", "relaxation of the likeliest forms by B3LYP-D4 in C-PCM water, in PySCF, 4 runs (16 to 22 atoms): 156 to 743 s each on 8 vCPUs (AMD EPYC, Intel Xeon).", "def2-TZVPD single points in PySCF, in four functionals in SMD water, and in ωB97M-V also in C-PCM and a vacuum, 11 runs (19 to 22 atoms): 722 to 1,158 s each on 8 vCPUs (AMD EPYC).", "a search of outer waters by a learned potential (OrbMol-v2, with a cheap continuum), with a closed-shell stand-in for the centre (55 atoms): 1,412 s on 32 vCPUs (AMD EPYC)."]}